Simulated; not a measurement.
{"formula": "Y2Fe5B4", "space_group": "Fmmm", "property": "relaxed structure and formation energy", "method": {"name": "r²SCAN", "program": "dft", "known_error": "On magnetic metals in our tests, it missed measured formation enthalpies by 0.08 eV per atom and volumes by 2% on average. Its competing phases and elements may have used one too. Put on one zero, their energies agreed within 0.13 meV per atom in nine of ten, but about one magnetic run in fifty ended in another state."}, "notes": ["A learned potential took the relaxation's first steps, and DFT finished it. No distortion of lower symmetry was looked for, except any that an order of spins or orbitals brings, so the crystal may be unstable against one.", "The hull is built from a list of measured and predicted phases of these elements, in the same method. Most of those were relaxed by a learned potential and then loosely by DFT, which in a few left the potential's cell as it was.", "In our tests the cohesive energies of 22 transition metals missed by 0.4 eV per atom on average, and a compound carries its elements' errors in proportion.", "The states at the Fermi level are averaged over about 0.1 eV.", "A label such as Fe1 counts that element's sites, in the structure's order.", "The formation energy is relative to hcp Y (ferromagnetic in r²SCAN, unlike the real metal; the moments lower that metal by about 40 meV per Y atom), ferromagnetic bcc Fe and α-rhombohedral B.", "Our list of phases has no other structure of this formula, so none was compared.", "r²SCAN puts the magnetic metals Cr, Fe and Co too low in energy beside many of their compounds, so one that has been made can seem unstable, most of all where that element is among its competing phases. In our tests, the formation energies of CoSb, Co₂P, Zr₂Co, HfCo₂, FeGe, FeSi and Cr₃Si lay about 0.1 to 0.2 eV per atom above measured ones, but those of Pt's alloys with Cr or Fe (CrPt₃, FePt, FePt₃ and Fe₃Pt) lay about as far below.", "r²SCAN can give a metal moments that are too large, or that the real one lacks, and can choose the wrong order."], "caution": "Some of these results are doubtful; see the notes after them.", "structure": {"cell": {"a": 5.105, "b": 9.426, "c": 10.877}, "sites": [["Y", "8i", 0, 0, 0.3504], ["Fe", "4a", 0, 0, 0], ["Fe", "8e", 0.25, 0.25, 0], ["Fe", "8f", 0.25, 0.25, 0.25], ["B", "16m", 0, 0.1577, 0.1356]], "relaxed_in": "r²SCAN", "before_relaxation": {"source": "a calculated one from the Open Quantum Materials Database", "space_group": "Fmmm", "cell": {"a": 5.015, "b": 9.46, "c": 10.816}, "sites": [["Y", "8i", 0, 0, 0.3533], ["Fe", "4a", 0, 0, 0], ["Fe", "8e", 0.25, 0.25, 0], ["Fe", "8f", 0.25, 0.25, 0.25], ["B", "16m", 0, 0.1534, 0.1343]]}}, "values": {"formation_energy_eV_per_atom": -0.299, "energy_above_hull_meV_per_atom": 55, "cohesive_energy_eV_per_atom": 5.42, "band_gap_eV": 0.0, "states_at_fermi_level_per_eV_per_atom": 0.28, "unenhanced_sommerfeld_coefficient_mJ_per_K2_per_mol_of_atoms": 0.66, "density_g_per_cm3": 6.35, "volume_Å3_per_atom": 11.9, "magnetic_order": "ferrimagnetic", "kind_of_order_is_decided_in_this_method": false, "net_moment_μB_per_formula_unit": 5.03, "dimensions_of_bonding": 3, "is_polar": false, "nearest_neighbours_Å": {"Fe–B": 1.98, "Y–B": 2.77}, "neighbours": {"Y": "8 B (2 at 2.77, 4 at 2.96 and 2 at 3.23 Å), 10 Fe (4 at 2.89, 2 at 3.03 and 4 at 3.14 Å) and 3 Y (1 at 3.25 and 2 at 3.36 Å)", "Fe1": "4 B at 2.09 Å, 4 Fe at 2.68 Å and 4 Y at 3.03 Å", "Fe2": "4 B at 2.14 Å, 6 Fe (2 at 2.55, 2 at 2.68 and 2 at 2.72 Å) and 4 Y at 3.14 Å", "Fe3": "4 B at 1.98 Å, 4 Fe (2 at 2.55 and 2 at 2.72 Å) and 4 Y at 2.89 Å", "B": "5 Fe (2 at 1.98, 1 at 2.09 and 2 at 2.14 Å) and 3 Y (1 at 2.77 and 2 at 2.96 Å)"}, "lowest_mixture_of_other_formulas": [{"formula": "Y2B5", "space_group": "P2_1/c", "share_of_atoms": 0.477, "formation_energy_eV_per_atom": -0.668, "structure_is_by_analogy": true}, {"formula": "Y2Fe14B", "space_group": "P4_2/mnm", "share_of_atoms": 0.386, "formation_energy_eV_per_atom": -0.089, "structure_is_from": "the Materials Project"}, {"formula": "Fe", "share_of_atoms": 0.136}], "energy_above_that_mixture_meV_per_atom": 55}, "notes_on_the_results": {"notes": ["The relaxed crystal is itself among the listed phases, one from OQMD.", "The magnetic order is undecided, since the lowest states are too close to rank with confidence.", "Its electrons could fill whole bands, but these overlap the next by at least 0.97 eV."]}, "run_times": {"relaxation_and_ground_state": ["The learned potential PET-OMat, first guess at the structure, which DFT may not use (11 atoms): 8 s on 4 vCPUs (AMD EPYC).", "r²SCAN single point, 2 runs (11 atoms, spin-polarised): 41 s (360 k-points, light settings) and 2.1 min (96 k-points) on 4 vCPUs (AMD EPYC).", "r²SCAN single point, 4 runs (spin-polarised, light settings): from 48 s to 2.0 min (both of those: 22 atoms, 180 k-points) on 16 vCPUs (AMD EPYC), summing to 5.4 min.", "r²SCAN relaxation, 4 runs (spin-polarised): from 19 s (11 atoms, 320 k-points, 2 steps) to 32 s (22 atoms, 180 k-points, 5 steps) on 16 vCPUs (AMD EPYC), summing to 92 s.", "r²SCAN single point, 4 runs (11 atoms, 360 k-points, light settings): from 14 s to 26 s (both of those: spin-polarised) on 4 vCPUs (AMD EPYC), summing to 81 s.", "r²SCAN single point, 13 runs (spin-polarised): from 9 s (11 atoms, 320 k-points, light settings) to 44 s (22 atoms, 384 k-points) on 16 vCPUs (AMD EPYC), summing to 5.1 min.", "r²SCAN relaxation, with its SCF unconverged (11 atoms, 320 k-points, spin-polarised): 76 s on 16 vCPUs (AMD EPYC).", "r²SCAN relaxation (11 atoms, 320 k-points, spin-polarised, 2 steps): 2.6 min on 16 vCPUs (AMD EPYC).", "r²SCAN single point with band energies (11 atoms, 768 k-points, bands at 298 k-points, spin-polarised): 32 s on 16 vCPUs (AMD EPYC).", "Together these used 4.7 vCPU-hours."]}}